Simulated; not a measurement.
{"formula": "Sc3CoAl3Sn2", "space_group": "P-62m", "property": "plasma frequency and Fermi velocity", "method": {"name": "r²SCAN", "program": "The DFT code and BoltzTraP2 26.3.1", "known_error": "In our tests on 28 metals, its plasma frequencies missed the measured ones by 13% in the median and were mostly too high, most of all in the magnets Fe and FeSn, at 1.7 and 2.6 times the measured."}, "notes": ["BoltzTraP2 interpolated the bands from 126 irreducible k-points. The sums over the Fermi surface are at 300 K, without spin–orbit coupling. The plasma frequency is Drude's, unscreened. All electrons are taken to have one mean free path λ, which isn't calculated. Correlations that make electrons heavier are left out.", "The remaining notes are on the crystal's structure and ground state.", "r²SCAN puts the magnetic metals Cr, Fe and Co too low in energy beside many of their compounds, so one that has been made can seem unstable, most of all where that element is among its competing phases."], "structure": {"cell": {"a": 6.963, "c": 4.064}, "sites": [["Sc", "3f", 0.3777, 0, 0], ["Co", "1a", 0, 0, 0], ["Al", "3g", 0.7793, 0, 0.5], ["Sn", "2d", "1/3", "2/3", 0.5]], "relaxed_in": "r²SCAN", "starting_structure": "a calculated one from the Alexandria database"}, "values": {"plasma_frequency_eV": 2.99, "rms_fermi_velocity_1e5_m_per_s": 4.52, "resistivity_times_mean_free_path_1e-16_ohm_m2": 25.8, "lowest_plasma_frequency_eV": 2.91, "highest_plasma_frequency_eV": 3.03, "resistivity_times_mean_free_path_along_best_axis_1e-16_ohm_m2": 24.7, "resistivity_times_mean_free_path_along_worst_axis_1e-16_ohm_m2": 26.4}, "ground_state": {"method": "r²SCAN", "program": "dft", "energy_above_hull_meV_per_atom": 39, "magnetic_order": "none"}, "notes_on_the_results": {"notes": ["The plasma frequency is 3.03 eV in the ab plane and 2.91 along c, with a root mean square of 2.99. On their own k-mesh, these sums have 0.32 states per eV and atom at the Fermi level.", "The resistivity times λ is 26.4 × 10⁻¹⁶ Ω m² in the ab plane and 24.7 along c, with a harmonic mean of 25.8."]}, "run_times": {"this_property": ["r²SCAN single point with band energies (9 atoms, 360 k-points, bands at 56 k-points): 22 s on 4 vCPUs (Intel Xeon).", "r²SCAN single point with band energies, 2 runs (9 atoms, 360 k-points): 9 s (bands at 126 k-points) and 11 s (bands at 320 k-points) on 16 vCPUs (AMD EPYC).", "BoltzTraP2, band interpolation and Boltzmann transport, 2 runs (9 atoms, 6 bands): 3 s (56 irreducible k-points) and 4 s (126 irreducible k-points) on 4 vCPUs (Intel Xeon).", "Together these used 7.3 vCPU-minutes."]}}